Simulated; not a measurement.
{"formula": "Rb2NaAlSb2", "space_group": "Ibam", "property": "refractive index and optical absorption", "method": {"name": "r²SCAN+rVV10 by independent particles, moved to HSE06's gap, without excitons, local fields, phonons or spin–orbit coupling", "program": "dft", "known_error": "In our tests on 54 crystals with direct gaps over 1.2 eV, it missed the refractive index measured below the gap by 3% on average, while Abbe numbers were about a quarter too high, and absorption near the edge was often only half the measured."}, "notes": ["If p, d or f levels of Sb form a band edge, spin–orbit coupling mixes them, which can brighten a weak or forbidden transition, though not one that parity forbids.", "The onsets share the error of HSE06's gap. In our tests on 150 semiconductors to which it gave 1 to 4 eV, HSE06 missed the measured gap by 0.3 eV on average, and was up to about 1 eV too narrow in ionic ones.", "Coordinates of k are in the reciprocal axes of the conventional cell.", "The remaining notes are on the crystal's structure and ground state.", "The gap in r²SCAN+rVV10 is typically 20 to 30% too narrow, by our tests."], "caution": "Some of these results are doubtful; see the notes after them.", "values": {"refractive_index_at_long_wavelengths": 2.66, "electronic_permittivity": 7.06, "refractive_index_at_589_nm": 3.36, "refractive_index_at_589_nm_by_polarisation": {"along a": 3.4, "along b": 3.2, "along c": 3.49}, "birefringence_at_long_wavelengths": 0.166, "birefringence_at_589_nm": 0.288, "abbe_number": null, "onset_of_direct_absorption_at_1_per_μm_eV": 2.07, "onset_above_band_gap_eV": 0.36, "onset_of_direct_absorption_at_10_per_μm_eV": 2.29, "direct_absorption_at_589_nm_per_μm": 2.6, "efficiency_of_an_ideal_solar_cell_0.5_μm_thick_by_direct_absorption_percent": 17.4}, "structure": {"cell": {"a": 7.178, "b": 16.209, "c": 7.017}, "sites": [["Rb", "8j", 0.2306, 0.1714, 0], ["Na", "4a", 0, 0, 0.25], ["Al", "4b", 0.5, 0, 0.25], ["Sb", "8j", 0.2057, 0.4062, 0]], "relaxed_in": "r²SCAN+rVV10", "starting_structure": "a calculated one, made by putting other elements into a structure from the Materials Project or the Crystallography Open Database and relaxing it with the learned potential PET-OMat"}, "ground_state": {"method": "r²SCAN+rVV10", "program": "dft", "energy_above_hull_meV_per_atom": 0, "magnetic_order": "none"}, "notes_on_the_results": {"notes": ["Every transition is moved up by 0.27 eV, which makes the least direct gap 1.88 eV, as in HSE06. The band gap in HSE06 is 1.71 eV, and without phonons nothing is absorbed between the two.", "The transition across r²SCAN+rVV10's least direct gap, at a point near k = (0, 1, 0.28), is weak: its Kane energy 2|p|²/m is 0.01 eV, as a mean over polarisations (0.00 along a, 0.03 along b and 0.00 along c). The first transition at that point whose mean Kane energy is 1 eV or more lies 1.18 eV higher.", "The polarisations' onsets lie close together: their spread, from where one reaches 1 per μm to where all do, is 0.03 eV.", "Up to 9 eV, the mean ε₂, smoothed by 0.1 eV, has a peak of 15 at 3.8 eV.", "Light of 589 nm lies above the direct gap, so the index there is the real part of a complex one, which we haven't tested and which can change fast with the wavelength. The mean index rises by 0.3035 from 656 to 486 nm, for an Abbe number of 7.8, which doesn't count, since the crystal absorbs at or near those wavelengths.", "Sunlight (AM1.5G) offers 22.3 mA/cm² above the band gap of 1.71 eV, of which a film 500 nm thick on a mirror, with no reflection at its front, absorbs 13.5 by direct transitions. With only the radiative loss of a perfect absorber with that gap, a film's efficiency would be 17.4%.", "Spin–orbit coupling, which is left out, narrows the least direct gap by 0.06 eV, and may move the onsets by as much."]}, "run_times": {"this_property": ["HSE06 single point with band energies (12 atoms, 48 k-points, bands at 7 k-points): 38 s on 16 vCPUs (Intel Xeon).", "r²SCAN+rVV10 single point with independent-particle optics (12 atoms, 48 k-points, 131 bands, k·p interpolation between the k-points): 2.2 min on 4 vCPUs (Intel Xeon).", "r²SCAN+rVV10 single point with independent-particle optics (12 atoms, 48 k-points, 1 k-point for the optics, 25 empty bands): 62 s on 4 vCPUs (Intel Xeon).", "Together these used 23 vCPU-minutes."]}}